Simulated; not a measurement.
{"material": "amorphous SiO₂/largely crystalline HfO₂ with an oxide layer of 50% Ce and 50% Mg", "family": "dipole layers between amorphous silica and largely crystalline hafnia", "design": {"dopant": "Ce", "codopant": "Mg", "share": 50}, "added_cations_1e14_per_cm2": {"Ce": 3.63, "Mg": 3.63}, "method": "Learned potentials made this structure. NEP89 quenched the two films, and PET-MAD relaxed them, and then, with every mass set to 25 u, melted the middle of the stack at 5000 K, held it at 3200 K for 4.5 ps, cooled it to 1400 K in 9 ps and then to 100 K, and relaxed it. r²SCAN at 500 eV (PAW, Γ point, dipole correction) then relaxed it for up to 12 steps, towards 0.12 eV/Å. Atoms tagged 0 stayed where the potentials put them, and those tagged 2 moved as one body. The undoped stacks' and crystalline oxides' values were calculated beforehand in the DFT code, with the same PAW files. A threshold shift is the vacuum step of a blank, which is the same stack with a layer of HfO₂, less this stack's.", "check_against_measurements": "This method missed its check: for six elements, differences between mean shifts were 0.32 V off, where 0.25 was allowed and predicting no change gives 0.44. That supports a large change's direction, and not its size. The other quantities are unchecked. No measured shift was compared for Ce.", "limits": "There is no silicon channel, gate metal or fixed charge, and the layer was put at the interface by hand. The potentials have no explicit long-range electrostatics. PET-MAD's energies favour large dipoles more than r²SCAN's do, so it probably exaggerates differences between layers. The slab's free faces can set its gap. The melt's height is fixed by an assumed volume for each oxide, which the added thickness mostly repeats.", "note": "This is one small glass. Its step scatters from glass to glass by 0.6 to 1.2 V, depending on the layer, so only the mean of many is a prediction. A state's shares are as the DFT code divides it among the atoms, and another division would give other shares.", "zero_of_the_shifts": "The blank only adds HfO₂ to HfO₂, which should shift nothing, yet its vacuum step lies 0.26 ± 0.05 V from that of the stack with no layer, for an unknown cause. So the zero of these shifts is unsure by about that much, and those from the blank were mostly more negative than the measured ones.", "threshold_shift_of_all_cells_V": {"mean": -0.422, "standard_error": 0.064, "cells": 125, "mean_from_the_stack_with_no_layer": -0.147}, "r2SCAN": {"vacuum_step_hafnia_less_silica_eV": -0.871, "slab_gap_eV": 1.345, "highest_filled_state_shares": {"Si": 0.0, "O": 0.95, "Hf": 0.05, "Ce": 0.0, "Mg": 0.0}, "lowest_empty_state_shares": {"Si": 0.0, "O": 0.03, "Hf": 0.0, "Ce": 0.97, "Mg": 0.0}, "threshold_shift_V": -0.995, "largest_force_left_eV_per_angstrom": 0.705, "dopants": {"Ce": {"effective_coordination_number": 3.96, "oxygen_bond_angstrom": 2.166, "share_of_its_oxygens_on_Si": 0.47, "share_of_its_oxygens_on_Hf": 0.47}, "Mg": {"effective_coordination_number": 4.14, "oxygen_bond_angstrom": 2.0, "share_of_its_oxygens_on_Si": 0.62, "share_of_its_oxygens_on_Hf": 0.31}}, "Si_O_Si_bridges": 42, "oxygens_on_one_Si": 13, "O_O_bonds": 0}, "structure_from_the_learned_potentials": {"cell_angstrom": [10.5, 10.5, 29.0], "elements": "Si O O O O Si O Si O O O O O O O O Si O O O O Si Si O Si Si Si Si O O O O O O O O O Si O O O Si Si O O O Si O Si Si Si Si O O Si O O O O O O O Si Si O O Si Si O Si O O O O O O O Hf O O O O O O Hf Hf Hf Hf Hf Hf Hf O O Hf Hf Hf Hf Hf Hf Hf Hf Hf Hf O O O O O Hf O O O Hf O O Hf O O O O O O O O O O O O O Hf O O Hf O O O O O Hf O O O O O O O O Ce O Mg Mg O O O Ce O Ce Mg O O Mg O Ce O", "tags": "00000110011001011111111110001000100000011011111001110100100101001111111022111212111212111222212111111221221221112122111222122212221122221112211211111111111111111111", "positions_angstrom": [[9.438, 1.567, 7.444], [3.667, 6.087, 7.604], [10.252, 8.343, 5.824], [7.912, 2.169, 7.597], [0.241, 3.894, 8.725], [1.587, 5.072, 12.229], [5.856, 3.612, 13.486], [0.986, 3.529, 7.352], [6.335, 0.138, 7.359], [8.136, 6.038, 12.918], [6.106, 9.857, 10.035], [3.45, 8.221, 9.127], [4.907, 9.695, 5.467], [0.798, 2.031, 11.049], [9.073, 8.654, 8.323], [2.152, 3.534, 12.572], [3.897, 6.17, 16.204], [6.794, 1.655, 11.633], [1.134, 5.339, 10.669], [3.796, 9.346, 13.344], [2.764, 5.958, 12.75], [6.237, 8.285, 10.501], [6.982, 2.556, 12.972], [0.112, 5.076, 13.076], [10.286, 5.017, 9.799], [6.342, 1.71, 7.714], [2.511, 9.424, 8.537], [1.383, 8.343, 6.027], [9.059, 8.727, 13.213], [2.467, 2.821, 7.474], [5.47, 8.047, 7.407], [5.261, 2.635, 6.898], [8.365, 3.443, 13.001], [9.355, 0.16, 6.664], [1.267, 4.969, 6.678], [10.402, 2.577, 6.588], [9.43, 6.233, 9.064], [3.481, 10.419, 5.879], [10.253, 1.352, 8.838], [1.728, 10.315, 9.646], [5.487, 7.022, 9.715], [2.72, 5.62, 6.357], [3.709, 0.444, 12.967], [9.203, 4.501, 10.89], [5.802, 1.781, 9.268], [5.867, 8.397, 12.035], [1.275, 2.16, 12.605], [7.583, 8.795, 6.078], [6.082, 9.27, 6.543], [5.775, 0.861, 10.613], [5.123, 8.426, 13.471], [9.145, 7.701, 9.618], [2.229, 6.995, 5.593], [10.07, 10.354, 11.242], [9.071, 9.065, 6.734], [2.196, 9.582, 5.308], [7.402, 1.538, 14.208], [1.453, 8.596, 7.633], [3.56, 4.339, 5.691], [7.769, 7.867, 10.396], [3.37, 10.364, 7.519], [10.257, 7.912, 10.772], [4.518, 7.212, 8.416], [3.714, 2.834, 6.377], [6.159, 9.195, 14.51], [0.203, 2.301, 13.804], [10.218, 8.918, 12.056], [9.074, 4.806, 12.477], [2.158, 0.835, 12.863], [0.453, 0.721, 10.166], [4.411, 0.734, 11.504], [3.457, 1.497, 5.448], [0.365, 9.749, 21.665], [3.87, 1.975, 21.873], [5.59, 5.858, 19.653], [2.136, 0.589, 19.784], [5.599, 0.574, 19.806], [7.368, 0.503, 23.254], [3.852, 0.832, 17.957], [7.364, 9.749, 21.667], [2.023, 2.637, 16.198], [5.638, 3.346, 20.024], [2.091, 3.333, 19.971], [5.616, 6.91, 23.685], [7.401, 4.795, 19.553], [3.868, 0.501, 23.252], [9.125, 2.029, 18.344], [7.379, 9.981, 19.545], [2.106, 7.33, 18.302], [2.116, 8.34, 22.15], [9.117, 3.093, 22.169], [9.115, 4.467, 23.639], [2.118, 1.653, 23.689], [9.157, 7.348, 18.168], [5.617, 8.34, 22.149], [0.39, 9.983, 19.512], [2.14, 2.053, 18.297], [5.577, 2.027, 18.378], [5.747, 7.371, 18.277], [3.854, 4.682, 19.558], [3.864, 9.946, 19.535], [7.366, 5.759, 23.264], [3.866, 5.76, 23.263], [5.673, 8.591, 20.029], [9.116, 6.909, 23.685], [5.615, 9.714, 23.616], [7.351, 8.635, 18.016], [2.114, 4.467, 23.638], [5.618, 3.092, 22.17], [5.38, 6.853, 16.337], [9.15, 5.904, 19.759], [2.074, 8.577, 19.995], [0.366, 5.759, 23.262], [8.902, 4.917, 15.486], [3.865, 4.5, 21.684], [0.367, 0.503, 23.253], [7.379, 0.913, 18.037], [5.69, 2.232, 16.277], [0.366, 0.956, 18.046], [0.366, 4.501, 21.683], [5.616, 4.468, 23.638], [7.367, 4.502, 21.683], [0.383, 6.12, 17.897], [0.367, 1.978, 21.874], [9.119, 9.712, 23.618], [2.115, 6.909, 23.683], [3.904, 8.469, 18.155], [3.867, 7.223, 21.868], [0.366, 7.223, 21.866], [9.117, 8.338, 22.15], [2.548, 7.134, 16.057], [9.097, 3.347, 19.978], [2.118, 3.092, 22.169], [9.118, 1.652, 23.691], [7.366, 7.222, 21.867], [7.369, 1.977, 21.875], [0.313, 3.477, 18.005], [3.665, 5.882, 17.842], [0.363, 4.801, 19.552], [5.62, 1.652, 23.692], [2.118, 9.714, 23.618], [2.124, 5.886, 19.792], [9.169, 8.568, 19.894], [3.862, 9.748, 21.665], [9.133, 2.397, 16.207], [7.333, 3.448, 18.021], [0.024, 10.271, 15.278], [0.695, 8.523, 15.042], [7.476, 6.116, 17.937], [3.897, 2.772, 15.536], [5.939, 0.578, 15.099], [1.038, 8.679, 12.944], [3.938, 4.789, 15.345], [9.18, 7.658, 15.978], [7.723, 7.423, 14.474], [9.131, 0.588, 19.824], [7.264, 3.743, 15.773], [9.34, 1.162, 14.63], [4.339, 1.264, 14.199], [3.902, 3.31, 18.102], [4.417, 5.17, 13.42], [0.495, 8.656, 17.907], [0.362, 3.819, 15.721], [5.202, 6.88, 13.854]]}, "structure_after_r2SCAN": {"cell_angstrom": [10.5, 10.5, 29.0], "elements": "Si O O O O Si O Si O O O O O O O O Si O O O O Si Si O Si Si Si Si O O O O O O O O O Si O O O Si Si O O O Si O Si Si Si Si O O Si O O O O O O O Si Si O O Si Si O Si O O O O O O O Hf O O O O O O Hf Hf Hf Hf Hf Hf Hf O O Hf Hf Hf Hf Hf Hf Hf Hf Hf Hf O O O O O Hf O O O Hf O O Hf O O O O O O O O O O O O O Hf O O Hf O O O O O Hf O O O O O O O O Ce O Mg Mg O O O Ce O Ce Mg O O Mg O Ce O", "tags": "00000110011001011111111110001000100000011011111001110100100101001111111022111212111212111222212111111221221221112122111222122212221122221112211211111111111111111111", "positions_angstrom": [[9.438, 1.567, 7.444], [3.667, 6.087, 7.604], [10.252, 8.343, 5.824], [7.912, 2.169, 7.597], [0.241, 3.894, 8.725], [1.848, 5.122, 12.002], [6.142, 3.487, 13.106], [0.986, 3.529, 7.352], [6.335, 0.138, 7.359], [8.425, 5.963, 13.2], [6.32, 9.743, 10.032], [3.45, 8.221, 9.127], [4.907, 9.695, 5.467], [1.068, 2.092, 10.885], [9.073, 8.654, 8.323], [2.489, 3.592, 12.344], [4.668, 6.145, 15.628], [7.218, 1.575, 11.402], [1.264, 5.403, 10.5], [3.913, 9.319, 13.419], [3.075, 5.992, 12.42], [6.299, 8.169, 10.5], [7.344, 2.472, 12.762], [0.455, 5.086, 12.955], [10.343, 5.059, 9.766], [6.342, 1.71, 7.714], [2.511, 9.424, 8.537], [1.383, 8.343, 6.027], [9.068, 8.869, 13.065], [2.467, 2.821, 7.474], [5.47, 8.047, 7.407], [5.261, 2.635, 6.898], [8.714, 3.413, 13.033], [9.355, 0.16, 6.664], [1.267, 4.969, 6.678], [10.402, 2.577, 6.588], [9.43, 6.233, 9.064], [3.481, 10.419, 5.879], [10.253, 1.352, 8.838], [1.766, 10.316, 9.642], [5.514, 6.968, 9.674], [2.72, 5.62, 6.357], [4.014, 0.414, 12.965], [9.336, 4.604, 10.953], [5.828, 1.724, 9.266], [5.808, 8.156, 12.014], [1.648, 2.199, 12.388], [7.583, 8.795, 6.078], [6.082, 9.27, 6.543], [6.056, 0.774, 10.564], [5.207, 8.323, 13.493], [9.162, 7.7, 9.609], [2.229, 6.995, 5.593], [10.231, 10.484, 11.322], [9.071, 9.065, 6.734], [2.196, 9.582, 5.308], [7.797, 1.381, 13.922], [1.453, 8.596, 7.633], [3.56, 4.339, 5.691], [7.819, 7.699, 10.464], [3.37, 10.364, 7.519], [10.313, 8.035, 10.682], [4.518, 7.212, 8.416], [3.714, 2.834, 6.377], [6.332, 9.057, 14.44], [0.588, 2.286, 13.587], [10.315, 8.975, 12.013], [9.365, 4.834, 12.548], [2.513, 0.882, 12.7], [0.537, 0.768, 10.131], [4.787, 0.618, 11.552], [3.457, 1.497, 5.448], [1.14, 9.417, 21.287], [4.645, 1.643, 21.495], [6.366, 5.541, 19.349], [2.893, 0.282, 19.417], [6.373, 0.257, 19.456], [8.143, 0.171, 22.876], [4.622, 0.584, 17.605], [8.139, 9.416, 21.288], [2.672, 2.325, 15.895], [6.363, 3.036, 19.658], [2.857, 3.031, 19.605], [6.391, 6.578, 23.306], [8.188, 4.495, 19.237], [4.643, 0.169, 22.874], [9.852, 1.72, 17.997], [8.124, 9.638, 19.131], [2.911, 7.046, 17.926], [2.891, 8.008, 21.771], [9.892, 2.761, 21.791], [9.89, 4.135, 23.26], [2.893, 1.321, 23.311], [9.924, 7.011, 17.815], [6.392, 8.008, 21.771], [1.146, 9.682, 19.144], [2.87, 1.757, 17.963], [6.344, 1.751, 18.06], [6.442, 7.01, 17.944], [4.631, 4.408, 19.164], [4.635, 9.672, 19.177], [8.141, 5.427, 22.886], [4.641, 5.428, 22.885], [6.48, 8.25, 19.641], [9.891, 6.576, 23.306], [6.39, 9.382, 23.238], [8.073, 8.31, 17.536], [2.889, 4.135, 23.26], [6.393, 2.759, 21.792], [6.33, 6.506, 15.896], [9.936, 5.589, 19.408], [2.849, 8.272, 19.609], [1.141, 5.427, 22.884], [9.741, 4.726, 15.429], [4.64, 4.167, 21.306], [1.142, 0.171, 22.874], [8.093, 0.603, 17.646], [6.406, 2.171, 16.002], [1.111, 0.663, 17.697], [1.14, 4.169, 21.304], [6.391, 4.136, 23.26], [8.142, 4.169, 21.305], [1.172, 5.832, 17.548], [1.142, 1.646, 21.496], [9.894, 9.38, 23.239], [2.89, 6.577, 23.304], [4.715, 8.256, 17.775], [4.642, 6.891, 21.489], [1.141, 6.89, 21.488], [9.892, 8.006, 21.771], [3.243, 7.077, 15.843], [9.863, 3.032, 19.63], [2.894, 2.76, 21.791], [9.893, 1.32, 23.313], [8.141, 6.89, 21.488], [8.144, 1.645, 21.497], [1.032, 3.177, 17.685], [4.616, 5.772, 17.426], [1.148, 4.498, 19.208], [6.394, 1.32, 23.313], [2.893, 9.382, 23.239], [2.937, 5.57, 19.378], [9.92, 8.246, 19.483], [4.637, 9.416, 21.286], [9.735, 2.198, 15.899], [8.088, 3.145, 17.741], [0.374, 10.14, 15.044], [1.431, 8.56, 14.953], [8.232, 5.796, 17.601], [4.556, 2.749, 15.46], [6.374, 0.484, 14.91], [1.138, 8.59, 12.838], [4.357, 4.642, 15.03], [9.973, 7.446, 15.695], [8.193, 7.588, 14.618], [9.86, 0.255, 19.436], [8.014, 3.635, 15.557], [9.754, 1.018, 14.269], [4.723, 1.177, 14.169], [4.61, 3.077, 17.679], [4.645, 4.958, 13.077], [1.29, 8.396, 17.51], [1.075, 3.604, 15.464], [4.984, 6.798, 13.964]]}, "run_times": ["melt and quench of 2 cells with the learned potential PET-MAD, 64 runs (164 atoms): 2,116 to 5,305 s each on 4 vCPUs (AMD EPYC, Intel Xeon).", "r²SCAN relaxation, 128 runs (164 atoms): 418 to 20,547 s each on 16 vCPUs (AMD EPYC, Intel Xeon).", "HSE06 single point, 4 runs (164 atoms): 503 to 865 s each on 16 vCPUs (AMD EPYC, Intel Xeon)."]}